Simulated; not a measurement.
{"formula": "Sn4Se3S2", "space_group": "C2/m", "property": "electric field gradients and quadrupole couplings", "method": {"name": "r²SCAN+rVV10", "program": "dft", "known_error": "In our tests on 74 crystals, 83 quadrupole couplings of various elements lay typically 10% from the measured ones, and within 25% four times in five, though small ones can be far off."}, "notes": ["The gradients are for atoms at rest. Vzz is the tensor's principal value of largest size. A coupling is the size of eQVzz/h, for the isotope's tabulated quadrupole moment Q (Stone, IAEA, INDC(NDS)-0833, 2021). A site's number counts its element's sites in the structure's order.", "Spin–orbit coupling is left out, which can move the gradients at and beside Sn. In our tests it moved some heavy elements' by next to nothing, and Bi's in Bi₂Se₃ by over half."], "caution": "Some of these results are doubtful; see the notes after them.", "structure": {"cell": {"a": 13.532, "b": 4.088, "c": 10.129, "beta": 121.91}, "sites": [["Sn", "4i", 0.2089, 0, 0.3165], ["Sn", "4i", 0.4007, 0, 0.1071], ["Se", "2a", 0, 0, 0], ["Se", "4i", 0.19, 0, 0.795], ["S", "4i", 0.3863, 0, 0.6133]], "relaxed_in": "r²SCAN+rVV10", "starting_structure": "a calculated one from the Alexandria database"}, "values": {"sites": {"Sn1": {"Vzz_1e21_V_per_m2": -3.27, "asymmetry": 0.41}, "Sn2": {"Vzz_1e21_V_per_m2": 4.28, "asymmetry": 0.47}, "Se1": {"Vzz_1e21_V_per_m2": -1.51, "asymmetry": 0.02}, "Se2": {"Vzz_1e21_V_per_m2": -13.2, "asymmetry": 0.33}, "S": {"Vzz_1e21_V_per_m2": 5.21, "asymmetry": 0.87, "Vzz_axis": "towards a neighbouring Sn", "isotope": "33S", "quadrupole_coupling_size_MHz": 8.74, "highest_NQR_line_MHz": 4.9}}}, "ground_state": {"method": "r²SCAN+rVV10", "program": "dft", "energy_above_hull_meV_per_atom": 73, "magnetic_order": "none"}, "notes_on_the_results": {"notes": ["By Löwdin's projections, S's p orbital along the axis of Vzz holds 1.44 electrons, and the two across it 1.57 each on average. These counts move charge from anions to cations, so they compare only between sites with like neighbours, and to about 0.03 electron. In our tests an imbalance of under 0.2 electron followed the gradient poorly.", "At Sn1, Sn2, Se1 and Se2, a coarser mesh of k-points may change the gradient by up to a quarter, or by 0.04 × 10²¹ V/m² where it is small.", "Where the asymmetry is near 1, Vzz's sign and axis say little."]}, "run_times": {"this_property": ["r²SCAN+rVV10 single point with electric field gradients, 2 runs (9 atoms): 25 s (864 k-points) and 40 s (1,701 k-points) on 16 vCPUs (AMD EPYC).", "r²SCAN+rVV10 single point (9 atoms, 400 k-points): 26 s on 16 vCPUs (AMD EPYC).", "Together these used 24 vCPU-minutes."]}}